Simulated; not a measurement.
{"formula": "NH4PbI3", "space_group": "Pnma", "property": "refractive index and optical absorption", "method": {"name": "r²SCAN with spin–orbit coupling, by independent particles, with the shift that would give HSE06's gap without the coupling, and without excitons, local fields or phonons", "program": "dft", "known_error": "In our tests it missed 15 measured gaps of compounds of Tl, Pb or Bi by 0.4 eV on average, mostly too low, and eight refractive indices were 4% too high."}, "notes": ["Each transition is smeared by 0.1 eV, which limits how well an onset is placed.", "Local fields would lower the index and the absorption most for light polarised perpendicular to its chains.", "If this is a halide perovskite, its gap with the coupling is far too narrow: in our tests by 0.5 eV with germanium, and in static cubic cells by 1.1 to 2.1 with tin and 1.5 with lead.", "The remaining notes are on the crystal's structure and ground state.", "Without spin–orbit coupling, the gap in r²SCAN+rVV10 of a halide of Tl or Pb is typically about 10% too narrow.", "With spin–orbit coupling a gap in r²SCAN+rVV10 is usually too narrow, so it needn't be nearer the real one than the gap without."], "caution": "The crystal's structure or ground state is in some doubt; see the notes after the results.", "values": {"refractive_index_at_long_wavelengths": 2.3, "electronic_permittivity": 5.28, "refractive_index_at_589_nm": 2.55, "refractive_index_at_589_nm_by_polarisation": {"along a": 2.51, "along b": 2.62, "along c": 2.51}, "birefringence_at_long_wavelengths": 0.072, "birefringence_at_589_nm": 0.114, "abbe_number": null, "onset_of_direct_absorption_at_1_per_μm_eV": 2.48, "onset_above_band_gap_eV": 0.03, "onset_of_direct_absorption_at_10_per_μm_eV": 2.91, "direct_absorption_at_589_nm_per_μm": 0, "efficiency_of_an_ideal_solar_cell_0.5_μm_thick_by_direct_absorption_percent": 12.6}, "structure": {"cell": {"a": 10.471, "b": 4.721, "c": 16.996}, "sites": [["N", "4c", 0.0602, 0.25, 0.1762], ["H", "4c", 0.0332, 0.25, 0.1181], ["H", "4c", -0.0197, 0.25, 0.2111], ["H", "8d", 0.1146, 0.0742, 0.1891], ["Pb", "4c", 0.3344, 0.25, 0.9395], ["I", "4c", 0.2154, 0.25, 0.7715], ["I", "4c", 0.3453, 0.25, 0.507], ["I", "4c", 0.472, 0.25, 0.1139]], "relaxed_in": "r²SCAN+rVV10", "starting_structure": "a measured one from the Crystallography Open Database"}, "ground_state": {"method": "r²SCAN+rVV10", "program": "dft", "energy_above_hull_meV_per_atom": 2, "magnetic_order": "none"}, "notes_on_the_results": {"notes": ["Every transition is moved up by 0.34 eV, which without the coupling would make the least direct gap 3.18 eV, as in HSE06. The coupling narrows r²SCAN's least direct gap by 0.71 eV, to 2.13 eV, which the shift makes 2.48 eV. It narrows r²SCAN's band gap by 0.69 eV, and the same change turns the 3.13 eV in HSE06 into 2.45 eV.", "The polarisations' onsets lie close together: their spread, from where one reaches 1 per μm to where all do, is 0.01 eV.", "Up to 9 eV, the mean ε₂, smoothed by 0.1 eV, has peaks of 6.3 at 3.6 eV, 6.1 at 5.2 eV and 4.3 at 7.8 eV.", "The mean index rises by 0.3655 from 656 to 486 nm, for an Abbe number of 4.2, which doesn't count, since the crystal absorbs at or near those wavelengths.", "Sunlight (AM1.5G) offers 6.9 mA/cm² above the band gap of 2.45 eV, of which a film 500 nm thick on a mirror, with no reflection at its front, absorbs 6.4. With only the radiative loss of a perfect absorber with that gap, a film's efficiency would be 12.6%.", "Without the coupling, by the same functional and shift, absorption would reach 1 per μm at 3.22 eV, which is 0.09 eV above its band gap of 3.13 eV; the spread between polarisations would be 0.21 eV; the index at 589 nm would be 2.37; the Abbe number would be 10.9; a film's efficiency would be 2.6%.", "The remaining notes are on the crystal's structure and ground state.", "Learned potentials relaxed some other structures of this formula and put them higher, and DFT didn't calculate them, so one may still be lower.", "The ground state's band edges weren't searched for again with spin–orbit coupling, so its gap with that may be too wide."]}, "run_times": {"this_property": ["r²SCAN single point (36 atoms, 12 k-points): 28 s on 4 vCPUs (AMD EPYC).", "r²SCAN single point (36 atoms, 48 k-points): 8 s on 16 vCPUs (AMD EPYC).", "r²SCAN single point with band energies, 3 runs (36 atoms, 12 k-points): from 13 s (bands at 14 k-points) to 27 s (bands at 37 k-points) on 16 vCPUs (AMD EPYC), summing to 57 s.", "HSE06 single point with band energies (36 atoms, 10 k-points, bands at 9 k-points): 44 s on 32 vCPUs (AMD EPYC).", "r²SCAN+SOC single point with band energies (36 atoms, 12 k-points, with a search for the band edges over many further k-points): 27 s on 16 vCPUs (AMD EPYC).", "r²SCAN+SOC single point with independent-particle optics (36 atoms, 32 k-points, 256-point k-mesh for the optics, 606 bands): 12 min on 16 vCPUs (AMD EPYC).", "r²SCAN single point with independent-particle optics, 2 runs (36 atoms, 303 bands): 64 s (30 k-points, k·p interpolation between the k-points) and 1.8 min (32 k-points, 256-point k-mesh for the optics) on 16 vCPUs (AMD EPYC).", "Together these used 4.9 vCPU-hours."]}}